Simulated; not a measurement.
{"formula": "Fe2Si", "space_group": "P4/mmm", "property": "magnetic moments under pressure", "method": {"name": "r²SCAN, from cells of slightly less and more volume with the shape and atoms relaxed, at 0 K", "program": "dft", "known_error": "In our tests of r²SCAN on three strongly magnetic metals, the net moment's fall with pressure was within 12% of the measured one in two of them, but three times too small in YFe₂, and in 29 crystals whose d ln m/d ln V was 1 or more, another meta-GGA found no magnetic order in half, and typically differed by a factor of two in the rest."}, "notes": ["The remaining notes are on the crystal's structure and ground state.", "r²SCAN puts the magnetic metals Cr, Fe and Co too low in energy beside many of their compounds, so one that has been made can seem unstable, most of all where that element is among its competing phases.", "r²SCAN can give a metal moments that are too large, or that the real one lacks, and can choose the wrong order."], "caution": "The crystal's structure or ground state is in some doubt; see the notes after the results.", "structure": {"cell": {"a": 2.787, "c": 8.231}, "sites": [["Fe", "1a", 0, 0, 0], ["Fe", "1d", 0.5, 0.5, 0.5], ["Fe", "2g", 0, 0, 0.3259], ["Si", "2h", 0.5, 0.5, 0.1663]], "relaxed_in": "r²SCAN", "starting_structure": "a calculated one from the Alexandria database"}, "values": {"log_moment_slope_with_log_volume": 1.16, "hydrostatic_bulk_modulus_GPa": 230}, "ground_state": {"method": "r²SCAN", "program": "dft", "energy_above_hull_meV_per_atom": 83, "magnetic_order": "antiferromagnetic", "kind_of_order_is_decided_in_this_method": false}, "notes_on_the_results": {"notes": ["With 2% less and more volume (steps of 0.02 in ln V), and the shape and atoms relaxed, in the same magnetic order, the pressure changes by +4.81 and −4.40 GPa, which is a bulk modulus of 230 GPa. Each 1% of volume changes a by 0.35% and c by 0.30%.", "The integral of the spin density's size, which is 1.12 μB per atom, changes by −2.37% when squeezed and by +2.27% when stretched, so d ln m/d ln V is 1.16.", "The remaining notes are on the crystal's structure and ground state.", "Another structure of this formula, one from the Materials Project in space group P-3m1, lies 55 meV per atom below the crystal.", "The magnetic order is undecided, since the lowest states are too close to rank with confidence."]}, "run_times": {"this_property": ["r²SCAN relaxation in a fixed cell, 5 runs (12 atoms, 676 k-points, spin-polarised): from 14 s (1 step) to 45 s (4 steps) on 16 vCPUs, summing to 2.6 min."]}}